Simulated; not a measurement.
{"formula": "Sb2Te2Se", "space_group": "R3m", "property": "refractive index and optical absorption", "method": {"name": "r²SCAN with spin–orbit coupling, by independent particles, with the shift that would give HSE06's gap without the coupling, and without excitons, local fields or phonons", "program": "dft", "known_error": "In our tests it missed 15 measured gaps of compounds of Tl, Pb or Bi by 0.4 eV on average, mostly too low, and eight refractive indices were 4% too high."}, "notes": ["Each transition is smeared by 0.1 eV, which limits how well an onset is placed.", "The remaining notes are on the crystal's structure and ground state.", "The ground state's two gaps alone don't show whether spin–orbit coupling has inverted the bands.", "Without spin–orbit coupling, a narrow gap in r²SCAN+rVV10 of a compound of Sb, Te, Hg or Tl can be too wide as well as too narrow.", "With spin–orbit coupling a gap in r²SCAN+rVV10 is usually too narrow, unless the bands are inverted, so it needn't be nearer the real one than the gap without."], "caution": "Some of these results are doubtful; see the notes after them.", "structure": {"cell": {"a": 4.202, "c": 30.187}, "sites": [["Sb", "3a", 0, 0, 0], ["Sb", "3a", 0, 0, 0.1995], ["Te", "3a", 0, 0, 0.3906], ["Te", "3a", 0, 0, 0.5986], ["Se", "3a", 0, 0, 0.8178]], "relaxed_in": "r²SCAN+rVV10", "starting_structure": "a calculated one from the Alexandria database"}, "values": {"refractive_index_at_long_wavelengths": 6.07, "electronic_permittivity": 36.9, "refractive_index_at_589_nm": 5.42, "refractive_index_at_589_nm_by_polarisation": {"across c": 4.7, "along c": 6.76}, "birefringence_at_long_wavelengths": 0.772, "birefringence_at_589_nm": 2.065, "abbe_number": null, "onset_of_direct_absorption_at_1_per_μm_eV": 0.43, "onset_above_band_gap_eV": 0.13, "onset_of_direct_absorption_at_10_per_μm_eV": 0.96, "direct_absorption_at_589_nm_per_μm": 100, "efficiency_of_an_ideal_solar_cell_0.5_μm_thick_by_direct_absorption_percent": 4.9}, "ground_state": {"method": "r²SCAN+rVV10", "program": "dft", "energy_above_hull_meV_per_atom": 30, "magnetic_order": "none"}, "notes_on_the_results": {"notes": ["Every transition is moved up by 0.13 eV, which without the coupling would make the least direct gap 0.68 eV, as in HSE06. The coupling narrows r²SCAN's least direct gap by 0.38 eV, to 0.16 eV, which the shift makes 0.30 eV. The band gap is taken as 0.30 eV too, since the change in r²SCAN's would leave the one in HSE06 at 0.33 eV, above that direct gap.", "Some polarisation reaches 1 per μm at 0.40 eV, and at 0.55 eV all of them do, a spread of 0.15 eV. By axis, it is first reached at 0.40 eV across c and 0.55 eV along c.", "Up to 7 eV, the mean ε₂, smoothed, has a peak of 51 at 2.1 eV.", "Light of 589 nm lies above the direct gap, so the index there is the real part of a complex one, which we haven't tested and which can change fast with the wavelength. The mean index doesn't rise from 656 nm to 486, where it is 6.06 and 3.44, so it has no Abbe number.", "Sunlight (AM1.5G) offers 69.0 mA/cm² above the band gap of 0.30 eV, of which a film 500 nm thick on a mirror, with no reflection at its front, absorbs 67.2. With only the radiative loss of a perfect absorber with that gap, a film's efficiency would be 4.9%.", "Without the coupling, by the same functional and shift, absorption would reach 1 per μm at 0.69 eV, which is 0.05 eV above its band gap of 0.64 eV; at 589 nm the absorption would be 103 per μm and the index 5.87; a film's efficiency would be 20.2%.", "Local fields would lower the index and the absorption most for light polarised perpendicular to its layers. In our tests on four layered semiconductors, that index less the one within the layers was 0.2 to 0.6 too high, so a large birefringence may be half the real one, and a small one many times too small or of the wrong sign. The coupling could be strong enough here to have inverted the bands, which this crystal's symmetry wouldn't show. If it has, this isn't an ordinary insulator's spectrum.", "The onsets share the error of HSE06's gap. In our tests on 27 semiconductors to which it gave under 1 eV, HSE06 missed the measured gap by 0.2 eV on average.", "The remaining notes are on the crystal's structure and ground state.", "The crystal lies 30 meV per atom above another structure of this formula, a measured one (COD 9007591) in space group R-3m."]}, "run_times": {"this_property": ["r²SCAN single point, 2 runs (5 atoms): 7 s (100 k-points) and 11 s (338 k-points) on 4 vCPUs (AMD EPYC).", "r²SCAN single point with band energies, 4 runs (5 atoms, 169 k-points): from 7 s (bands at 11 k-points) to 15 s (bands at 88 k-points) on 4 vCPUs, summing to 42 s.", "HSE06 single point with band energies (5 atoms, 100 k-points, bands at 8 k-points): 27 s on 16 vCPUs (AMD EPYC).", "r²SCAN+SOC single point with band energies (5 atoms, 100 k-points, with a search for the band edges over many further k-points): 13 s on 16 vCPUs (AMD EPYC).", "r²SCAN+SOC ground state and band symmetries (5 atoms, 6×6×6 k-mesh): 21 s on 16 vCPUs (AMD EPYC).", "r²SCAN+SOC single point with independent-particle optics (5 atoms, 200 k-points, 12,800-point k-mesh for the optics, 56 empty bands): 17 min on 16 vCPUs (AMD EPYC).", "r²SCAN single point with independent-particle optics (5 atoms, 200 k-points, 12,800-point k-mesh for the optics, 28 empty bands): 2.3 min on 16 vCPUs (AMD EPYC).", "r²SCAN single point with independent-particle optics (5 atoms, 338 k-points, 28 empty bands): 17 min on 4 vCPUs (AMD EPYC).", "Together these used 6.6 vCPU-hours."]}}